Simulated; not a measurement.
{"formula": "CsHoSnCl6", "space_group": "P312", "property": "effective masses", "method": {"name": "r²SCAN+rVV10 without spin–orbit coupling or phonons, as the bare bands' conductivity masses, averaged over each edge's carriers at 300 K", "program": "Our DFT code and BoltzTraP2 26.3.1"}, "notes": ["A carrier's mass is the harmonic mean over directions.", "The distance to the next band is the least at one k-point, among the states within 0.1 eV of the edge.", "Spin–orbit coupling on its heavy atoms can change the masses markedly.", "Real 4f levels, which are left out, can lie within the gap, and then take the place of a band edge.", "Coordinates of k are in the reciprocal axes of the conventional cell.", "The remaining notes are on the crystal's structure and ground state.", "Ho is calculated as trivalent, with its 4f electrons held in the core, so their moment and levels are left out. Its PAW file is pslibrary's, regenerated with an added f projector that was set by agreement with VASP.", "The gap in r²SCAN+rVV10 is usually too narrow, but the 4f levels that are left out, above all Pr's and Tb's, can really lie inside a wide gap, and make the real one narrower still.", "With spin–orbit coupling a gap in r²SCAN+rVV10 is usually too narrow, so it needn't be nearer the real one than the gap without.", "The ground state's values with spin–orbit coupling are our DFT code's without it, plus the changes that VASP finds in r²SCAN, since our DFT code can't add it with our PAW files that hold 4f electrons in the core."], "caution": "Some of these results are doubtful; see the notes after them.", "values": {"electron_mass_mₑ": 2.4, "electron_masses_by_direction_mₑ": {"in the ab plane": 2.2, "along c": 2.9}, "electron_density_of_states_mass_mₑ": 3.3, "effective_density_of_conduction_states_at_300_K_per_cm3": 1.5e+20, "conduction_bottom_at": "A", "distance_to_the_next_conduction_band_eV": 0.09, "hole_mass_mₑ": 9.4, "hole_masses_by_direction_mₑ": {"in the ab plane": 7.0, "along c": 33}, "hole_density_of_states_mass_mₑ": 10, "effective_density_of_valence_states_at_300_K_per_cm3": 8.1e+20, "valence_top_at": "near k = (0.67, −0.33, 0.33)", "distance_to_the_next_valence_band_eV": 1.54}, "structure": {"cell": {"a": 7.204, "c": 7.212}, "sites": [["Cs", "1a", 0, 0, 0], ["Ho", "1d", "1/3", "2/3", 0.5], ["Sn", "1f", "2/3", "1/3", 0.5], ["Cl", "6l", 0.0214, 0.3891, 0.2879]], "relaxed_in": "r²SCAN+rVV10", "starting_structure": "a calculated one from the Alexandria database"}, "ground_state": {"method": "r²SCAN+rVV10", "program": "our DFT code", "energy_above_hull_meV_per_atom": 62, "magnetic_order_without_4f_moments": "none"}, "notes_on_the_results": {"notes": ["The remaining notes are on the crystal's structure and ground state.", "The ground state's band edges weren't searched for again with spin–orbit coupling, so its gap with that may be too wide."], "on_the_method": {"known_error": "We have no test on bands as narrow as its holes', whose masses depend strongly on the functional, and whose real carriers often hop as small polarons."}}, "run_times": {"this_property": ["Our DFT code, r²SCAN+rVV10 single point with band energies, 3 runs (9 atoms, 4×4×4 k-mesh): from 10 s (bands at 1 k-point) to 18 s (bands at 33 k-points) on 4 vCPUs (Intel Xeon), summing to 43 s.", "Our DFT code, r²SCAN+rVV10 single point with band energies, 3 runs (9 atoms, 4×4×4 k-mesh): from 17 s (bands at 182 k-points) to 28 s (bands at 320 k-points) on 16 vCPUs (Intel Xeon), summing to 66 s.", "BoltzTraP2, band interpolation and Boltzmann transport (9 atoms, 4 bands, 198 irreducible k-points): 3 s on 4 vCPUs (AMD EPYC).", "Together these used 21 vCPU-minutes."]}}